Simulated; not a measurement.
{"series": "Core levels of the products of the adsorption of Hacac on hexagonal La₂O₃(0001)", "what_changes": "how the surface is ended", "about": "These values are gathered from the members' own records, and the series may have further members that aren't given here. A pair of members is compared in the methods that have both. The methods disagree on it if two put it in opposite orders, each by more than any stated margin, and it's otherwise too close to tell if one is within that margin. Signs are counted likewise. A percentage is null where the mean size is within the margin. Agreement between methods doesn't show that they're right.", "quantities": [{"quantity": "O 1s binding energy from the clean face's vacuum level, in eV", "methods_and_checks": ["Plane-wave PAW DFT in VASP 6.6.1, as the difference of total energies with and without a core hole, corrected on a surface for the hole's periodic images. Each functional takes the same structure, which r²SCAN+rVV10 in our DFT code relaxed, mostly from a learned potential's proposal. Each element's binding energies are tied to one measured line, so the functionals' agreement on their size shows little, and it's their changes between members that test them. The runs have a frozen core, and on our test molecules r²SCAN's 2p shifts of Al, Si, P and S were on average 6 to 7% larger than all-electron PySCF's, by up to 0.6 eV, and some metals' were off by as large a share or more. A small shift whose initial- and final-state parts nearly cancel can be off by a larger one. A member with unlike atoms of an element gives the sort that its note names. Unless the quantity names an element, that atom can be of another element from one member to the next, as the one that binds comes first. Outside metals each face has its own zero, its vacuum level, so a change of binding energy between faces includes that of their potentials, and spectra wouldn't show it as it stands. Members can differ in their site and coverage, and their own records have the known errors."], "members": [{"member": "bare hexagonal La₂O₃(0001)", "note": "1s of O in C5H7O2, bonded to C, and to 3 La of the surface; its own record has a doubt; its sort is unchecked against measurements. Its energy was slow to settle, as La₂O₃'s is without a hole too.", "r²SCAN": 536.15, "HSE06": 536.11, "PBEsol": 536.2}, {"member": "hydroxylated hexagonal La₂O₃(0001), with 10.0 OH per nm²", "note": "1s of O in C5H7O2, bonded to C, and to 2 La of the surface; its own record has a doubt; its sort is unchecked against measurements. Its energy was slow to settle, as La₂O₃'s is without a hole too.", "r²SCAN": 535.33, "HSE06": 535.27, "PBEsol": 535.35}], "agreement": {"margin": 0.1, "all methods": {"on_each_member's_sign": {"agree": 2, "disagree": 0}, "on_each_pair's_order": {"agree": 1, "disagree": 0}}, "HSE06 against r²SCAN": {"on_each_member's_sign": {"agree": 2, "disagree": 0}, "on_each_pair's_order": {"agree": 1, "disagree": 0}, "mean_difference": -0.05, "mean_absolute_difference_as_percent_of_the_mean_size": 0.0, "mean_absolute_difference_in_changes_between_members_as_percent_of_their_mean_size": 2.4}, "PBEsol against r²SCAN": {"on_each_member's_sign": {"agree": 2, "disagree": 0}, "on_each_pair's_order": {"agree": 1, "disagree": 0}, "mean_difference": 0.035, "mean_absolute_difference_as_percent_of_the_mean_size": 0.0, "mean_absolute_difference_in_changes_between_members_as_percent_of_their_mean_size": 3.7}}}, {"quantity": "shift from free Hacac's O bonded to C, in eV", "methods_and_checks": ["Plane-wave PAW DFT in VASP 6.6.1, as the difference of total energies with and without a core hole, corrected on a surface for the hole's periodic images. Each functional takes the same structure, which r²SCAN+rVV10 in our DFT code relaxed, mostly from a learned potential's proposal. Each element's binding energies are tied to one measured line, so the functionals' agreement on their size shows little, and it's their changes between members that test them. The runs have a frozen core, and on our test molecules r²SCAN's 2p shifts of Al, Si, P and S were on average 6 to 7% larger than all-electron PySCF's, by up to 0.6 eV, and some metals' were off by as large a share or more. A small shift whose initial- and final-state parts nearly cancel can be off by a larger one. A member with unlike atoms of an element gives the sort that its note names. Unless the quantity names an element, that atom can be of another element from one member to the next, as the one that binds comes first. Outside metals each face has its own zero, its vacuum level, so a change of binding energy between faces includes that of their potentials, and spectra wouldn't show it as it stands. Members can differ in their site and coverage, and their own records have the known errors."], "members": [{"member": "bare hexagonal La₂O₃(0001)", "note": "1s of O in C5H7O2, bonded to C, and to 3 La of the surface; counted from free Hacac's O bonded to C; its own record has a doubt; its sort is unchecked against measurements. Its energy was slow to settle, as La₂O₃'s is without a hole too.", "r²SCAN": -1.07, "HSE06": -1.08, "PBEsol": -1.13}, {"member": "hydroxylated hexagonal La₂O₃(0001), with 10.0 OH per nm²", "note": "1s of O in C5H7O2, bonded to C, and to 2 La of the surface; counted from free Hacac's O bonded to C; its own record has a doubt; its sort is unchecked against measurements. Its energy was slow to settle, as La₂O₃'s is without a hole too.", "r²SCAN": -1.88, "HSE06": -1.91, "PBEsol": -1.98}], "agreement": {"margin": 0.1, "all methods": {"on_each_member's_sign": {"agree": 2, "disagree": 0}, "on_each_pair's_order": {"agree": 1, "disagree": 0}}, "HSE06 against r²SCAN": {"on_each_member's_sign": {"agree": 2, "disagree": 0}, "on_each_pair's_order": {"agree": 1, "disagree": 0}, "mean_difference": -0.02, "mean_absolute_difference_as_percent_of_the_mean_size": 1.4, "mean_absolute_difference_in_changes_between_members_as_percent_of_their_mean_size": 2.5}, "PBEsol against r²SCAN": {"on_each_member's_sign": {"agree": 2, "disagree": 0}, "on_each_pair's_order": {"agree": 1, "disagree": 0}, "mean_difference": -0.08, "mean_absolute_difference_as_percent_of_the_mean_size": 5.4, "mean_absolute_difference_in_changes_between_members_as_percent_of_their_mean_size": 4.9}}}, {"quantity": "C 1s binding energy from the clean face's vacuum level, in eV", "methods_and_checks": ["Plane-wave PAW DFT in VASP 6.6.1, as the difference of total energies with and without a core hole, corrected on a surface for the hole's periodic images. Each functional takes the same structure, which r²SCAN+rVV10 in our DFT code relaxed, mostly from a learned potential's proposal. Each element's binding energies are tied to one measured line, so the functionals' agreement on their size shows little, and it's their changes between members that test them. The runs have a frozen core, and on our test molecules r²SCAN's 2p shifts of Al, Si, P and S were on average 6 to 7% larger than all-electron PySCF's, by up to 0.6 eV, and some metals' were off by as large a share or more. A small shift whose initial- and final-state parts nearly cancel can be off by a larger one. A member with unlike atoms of an element gives the sort that its note names. Unless the quantity names an element, that atom can be of another element from one member to the next, as the one that binds comes first. Outside metals each face has its own zero, its vacuum level, so a change of binding energy between faces includes that of their potentials, and spectra wouldn't show it as it stands. Members can differ in their site and coverage, and their own records have the known errors."], "members": [{"member": "bare hexagonal La₂O₃(0001)", "note": "1s of C in C5H7O2, bonded to O and 2 C; its own record has a doubt; its sort is unchecked against measurements. Its energy was slow to settle, as La₂O₃'s is without a hole too.", "r²SCAN": 291.69, "HSE06": 291.95, "PBEsol": 291.65}, {"member": "hydroxylated hexagonal La₂O₃(0001), with 10.0 OH per nm²", "note": "1s of C in C5H7O2, bonded to O and 2 C; its own record has a doubt; its sort is unchecked against measurements. Its energy was slow to settle, as La₂O₃'s is without a hole too.", "r²SCAN": 290.9, "HSE06": 291.13, "PBEsol": 290.84}], "agreement": {"margin": 0.1, "all methods": {"on_each_member's_sign": {"agree": 2, "disagree": 0}, "on_each_pair's_order": {"agree": 1, "disagree": 0}}, "HSE06 against r²SCAN": {"on_each_member's_sign": {"agree": 2, "disagree": 0}, "on_each_pair's_order": {"agree": 1, "disagree": 0}, "mean_difference": 0.245, "mean_absolute_difference_as_percent_of_the_mean_size": 0.1, "mean_absolute_difference_in_changes_between_members_as_percent_of_their_mean_size": 3.8}, "PBEsol against r²SCAN": {"on_each_member's_sign": {"agree": 2, "disagree": 0}, "on_each_pair's_order": {"agree": 1, "disagree": 0}, "mean_difference": -0.05, "mean_absolute_difference_as_percent_of_the_mean_size": 0.0, "mean_absolute_difference_in_changes_between_members_as_percent_of_their_mean_size": 2.5}}}, {"quantity": "shift from free Hacac's C bonded to O and 2 C, in eV", "methods_and_checks": ["Plane-wave PAW DFT in VASP 6.6.1, as the difference of total energies with and without a core hole, corrected on a surface for the hole's periodic images. Each functional takes the same structure, which r²SCAN+rVV10 in our DFT code relaxed, mostly from a learned potential's proposal. Each element's binding energies are tied to one measured line, so the functionals' agreement on their size shows little, and it's their changes between members that test them. The runs have a frozen core, and on our test molecules r²SCAN's 2p shifts of Al, Si, P and S were on average 6 to 7% larger than all-electron PySCF's, by up to 0.6 eV, and some metals' were off by as large a share or more. A small shift whose initial- and final-state parts nearly cancel can be off by a larger one. A member with unlike atoms of an element gives the sort that its note names. Unless the quantity names an element, that atom can be of another element from one member to the next, as the one that binds comes first. Outside metals each face has its own zero, its vacuum level, so a change of binding energy between faces includes that of their potentials, and spectra wouldn't show it as it stands. Members can differ in their site and coverage, and their own records have the known errors."], "members": [{"member": "bare hexagonal La₂O₃(0001)", "note": "1s of C in C5H7O2, bonded to O and 2 C; counted from free Hacac's C bonded to O and 2 C (the mean of 2 such atoms, at 292.87 eV in r²SCAN); its own record has a doubt; its sort is unchecked against measurements. Its energy was slow to settle, as La₂O₃'s is without a hole too.", "r²SCAN": -1.18, "HSE06": -1.09, "PBEsol": -1.2}, {"member": "hydroxylated hexagonal La₂O₃(0001), with 10.0 OH per nm²", "note": "1s of C in C5H7O2, bonded to O and 2 C; counted from free Hacac's C bonded to O and 2 C (the mean of 2 such atoms, at 292.87 eV in r²SCAN); its own record has a doubt; its sort is unchecked against measurements. Its energy was slow to settle, as La₂O₃'s is without a hole too.", "r²SCAN": -1.97, "HSE06": -1.92, "PBEsol": -2.02}], "agreement": {"margin": 0.1, "all methods": {"on_each_member's_sign": {"agree": 2, "disagree": 0}, "on_each_pair's_order": {"agree": 1, "disagree": 0}}, "HSE06 against r²SCAN": {"on_each_member's_sign": {"agree": 2, "disagree": 0}, "on_each_pair's_order": {"agree": 1, "disagree": 0}, "mean_difference": 0.07, "mean_absolute_difference_as_percent_of_the_mean_size": 4.4, "mean_absolute_difference_in_changes_between_members_as_percent_of_their_mean_size": 5.1}, "PBEsol against r²SCAN": {"on_each_member's_sign": {"agree": 2, "disagree": 0}, "on_each_pair's_order": {"agree": 1, "disagree": 0}, "mean_difference": -0.035, "mean_absolute_difference_as_percent_of_the_mean_size": 2.2, "mean_absolute_difference_in_changes_between_members_as_percent_of_their_mean_size": 3.8}}}, {"quantity": "shift from free Hacac's C bonded to H and 2 C, in eV", "methods_and_checks": ["Plane-wave PAW DFT in VASP 6.6.1, as the difference of total energies with and without a core hole, corrected on a surface for the hole's periodic images. Each functional takes the same structure, which r²SCAN+rVV10 in our DFT code relaxed, mostly from a learned potential's proposal. Each element's binding energies are tied to one measured line, so the functionals' agreement on their size shows little, and it's their changes between members that test them. The runs have a frozen core, and on our test molecules r²SCAN's 2p shifts of Al, Si, P and S were on average 6 to 7% larger than all-electron PySCF's, by up to 0.6 eV, and some metals' were off by as large a share or more. A small shift whose initial- and final-state parts nearly cancel can be off by a larger one. A member with unlike atoms of an element gives the sort that its note names. Unless the quantity names an element, that atom can be of another element from one member to the next, as the one that binds comes first. Outside metals each face has its own zero, its vacuum level, so a change of binding energy between faces includes that of their potentials, and spectra wouldn't show it as it stands. Members can differ in their site and coverage, and their own records have the known errors."], "members": [{"member": "bare hexagonal La₂O₃(0001)", "note": "1s of C in C5H7O2, bonded to H and 2 C; counted from free Hacac's C bonded to H and 2 C; its own record has a doubt; its sort is unchecked against measurements. Its energy was slow to settle, as La₂O₃'s is without a hole too.", "r²SCAN": -1.1, "HSE06": -1.08, "PBEsol": -1.16}, {"member": "hydroxylated hexagonal La₂O₃(0001), with 10.0 OH per nm²", "note": "1s of C in C5H7O2, bonded to H and 2 C; counted from free Hacac's C bonded to H and 2 C; its own record has a doubt; its sort is unchecked against measurements. Its energy was slow to settle, as La₂O₃'s is without a hole too.", "r²SCAN": -1.99, "HSE06": -1.98, "PBEsol": -2.05}], "agreement": {"margin": 0.1, "all methods": {"on_each_member's_sign": {"agree": 2, "disagree": 0}, "on_each_pair's_order": {"agree": 1, "disagree": 0}}, "HSE06 against r²SCAN": {"on_each_member's_sign": {"agree": 2, "disagree": 0}, "on_each_pair's_order": {"agree": 1, "disagree": 0}, "mean_difference": 0.015, "mean_absolute_difference_as_percent_of_the_mean_size": 1.0, "mean_absolute_difference_in_changes_between_members_as_percent_of_their_mean_size": 1.1}, "PBEsol against r²SCAN": {"on_each_member's_sign": {"agree": 2, "disagree": 0}, "on_each_pair's_order": {"agree": 1, "disagree": 0}, "mean_difference": -0.06, "mean_absolute_difference_as_percent_of_the_mean_size": 3.9, "mean_absolute_difference_in_changes_between_members_as_percent_of_their_mean_size": 0.0}}}, {"quantity": "shift from free Hacac's C bonded to 3 H and C, in eV", "methods_and_checks": ["Plane-wave PAW DFT in VASP 6.6.1, as the difference of total energies with and without a core hole, corrected on a surface for the hole's periodic images. Each functional takes the same structure, which r²SCAN+rVV10 in our DFT code relaxed, mostly from a learned potential's proposal. Each element's binding energies are tied to one measured line, so the functionals' agreement on their size shows little, and it's their changes between members that test them. The runs have a frozen core, and on our test molecules r²SCAN's 2p shifts of Al, Si, P and S were on average 6 to 7% larger than all-electron PySCF's, by up to 0.6 eV, and some metals' were off by as large a share or more. A small shift whose initial- and final-state parts nearly cancel can be off by a larger one. A member with unlike atoms of an element gives the sort that its note names. Unless the quantity names an element, that atom can be of another element from one member to the next, as the one that binds comes first. Outside metals each face has its own zero, its vacuum level, so a change of binding energy between faces includes that of their potentials, and spectra wouldn't show it as it stands. Members can differ in their site and coverage, and their own records have the known errors."], "members": [{"member": "bare hexagonal La₂O₃(0001)", "note": "1s of C in C5H7O2, bonded to 3 H and C; counted from free Hacac's C bonded to 3 H and C (the mean of 2 such atoms, at 291.05 eV in r²SCAN, which lie from 290.88 to 291.21); its own record has a doubt; its sort is unchecked against measurements. Its energy was slow to settle, as La₂O₃'s is without a hole too.", "r²SCAN": -1.12, "HSE06": -1.07, "PBEsol": -1.17}, {"member": "hydroxylated hexagonal La₂O₃(0001), with 10.0 OH per nm²", "note": "1s of C in C5H7O2, bonded to 3 H and C; counted from free Hacac's C bonded to 3 H and C (the mean of 2 such atoms, at 291.05 eV in r²SCAN, which lie from 290.88 to 291.21); its own record has a doubt; its sort is unchecked against measurements. Its energy was slow to settle, as La₂O₃'s is without a hole too.", "r²SCAN": -1.9, "HSE06": -1.87, "PBEsol": -1.98}], "agreement": {"margin": 0.1, "all methods": {"on_each_member's_sign": {"agree": 2, "disagree": 0}, "on_each_pair's_order": {"agree": 1, "disagree": 0}}, "HSE06 against r²SCAN": {"on_each_member's_sign": {"agree": 2, "disagree": 0}, "on_each_pair's_order": {"agree": 1, "disagree": 0}, "mean_difference": 0.04, "mean_absolute_difference_as_percent_of_the_mean_size": 2.6, "mean_absolute_difference_in_changes_between_members_as_percent_of_their_mean_size": 2.6}, "PBEsol against r²SCAN": {"on_each_member's_sign": {"agree": 2, "disagree": 0}, "on_each_pair's_order": {"agree": 1, "disagree": 0}, "mean_difference": -0.065, "mean_absolute_difference_as_percent_of_the_mean_size": 4.3, "mean_absolute_difference_in_changes_between_members_as_percent_of_their_mean_size": 3.8}}}, {"quantity": "shift from the substrate's own line, of a surface atom that the species has changed, in eV", "methods_and_checks": ["Plane-wave PAW DFT in VASP 6.6.1, as the difference of total energies with and without a core hole, corrected on a surface for the hole's periodic images. Each functional takes the same structure, which r²SCAN+rVV10 in our DFT code relaxed, mostly from a learned potential's proposal. Each element's binding energies are tied to one measured line, so the functionals' agreement on their size shows little, and it's their changes between members that test them. The runs have a frozen core, and on our test molecules r²SCAN's 2p shifts of Al, Si, P and S were on average 6 to 7% larger than all-electron PySCF's, by up to 0.6 eV, and some metals' were off by as large a share or more. A small shift whose initial- and final-state parts nearly cancel can be off by a larger one. A member with unlike atoms of an element gives the sort that its note names. Unless the quantity names an element, that atom can be of another element from one member to the next, as the one that binds comes first. Outside metals each face has its own zero, its vacuum level, so a change of binding energy between faces includes that of their potentials, and spectra wouldn't show it as it stands. Members can differ in their site and coverage, and their own records have the known errors."], "members": [{"member": "bare hexagonal La₂O₃(0001)", "note": "1s of surface O bonded to H and 3 La; its own record has a doubt; its sort is unchecked against measurements. Its energy was slow to settle, as La₂O₃'s is without a hole too.", "r²SCAN": 2.67, "HSE06": 2.74, "PBEsol": 2.41}, {"member": "hydroxylated hexagonal La₂O₃(0001), with 10.0 OH per nm²", "note": "1s of surface O bonded to 2 H and La; its own record has a doubt; its sort is unchecked against measurements. Its energy was slow to settle, as La₂O₃'s is without a hole too.", "r²SCAN": 4.33, "HSE06": 4.42, "PBEsol": 3.92}], "agreement": {"margin": 0.1, "all methods": {"on_each_member's_sign": {"agree": 2, "disagree": 0}, "on_each_pair's_order": {"agree": 1, "disagree": 0}}, "HSE06 against r²SCAN": {"on_each_member's_sign": {"agree": 2, "disagree": 0}, "on_each_pair's_order": {"agree": 1, "disagree": 0}, "mean_difference": 0.08, "mean_absolute_difference_as_percent_of_the_mean_size": 2.3, "mean_absolute_difference_in_changes_between_members_as_percent_of_their_mean_size": 1.2}, "PBEsol against r²SCAN": {"on_each_member's_sign": {"agree": 2, "disagree": 0}, "on_each_pair's_order": {"agree": 1, "disagree": 0}, "mean_difference": -0.335, "mean_absolute_difference_as_percent_of_the_mean_size": 9.6, "mean_absolute_difference_in_changes_between_members_as_percent_of_their_mean_size": 9.0}}}]}